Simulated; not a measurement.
{"formula": "Ag7AuF12", "space_group": "Immm", "property": "electric field gradients and quadrupole couplings", "method": {"name": "r²SCAN", "program": "dft", "known_error": "These runs use the DFT code's usual PAW data, as the ground state did."}, "notes": ["The gradients are for atoms at rest. Vzz is the tensor's principal value of largest size. A coupling is the size of eQVzz/h, for the isotope's tabulated quadrupole moment Q (Stone, IAEA, INDC(NDS)-0833, 2021). A site's number counts its element's sites in the structure's order.", "Spin–orbit coupling is left out, which can move the gradients at and beside Au. In our tests it moved some heavy elements' by next to nothing, and Bi's in Bi₂Se₃ by over half.", "The gradients are those of the magnetic state, whose order, uneven filling of the orbitals or slight distortion can give a site a gradient or an asymmetry that the structure's symmetry forbids. Where it makes a site's atoms differ, the largest is given. An NQR line leaves out the hyperfine field of that order, which would split it.", "The remaining notes are on the crystal's structure and ground state.", "Without a U, r²SCAN can turn an insulating oxide or halide with moments into a metal.", "r²SCAN can give a metal moments that are too large, or that the real one lacks, and can choose the wrong order."], "caution": "Some of these results are doubtful; see the notes after them.", "values": {"sites": {"Ag1": {"Vzz_1e21_V_per_m2": -2.32, "asymmetry": 0.82}, "Ag2": {"Vzz_1e21_V_per_m2": -5.99, "asymmetry": 0.28}, "Ag3": {"Vzz_1e21_V_per_m2": 10.3, "asymmetry": 0.68}, "Ag4": {"Vzz_1e21_V_per_m2": 4.1, "asymmetry": 0.3}, "Au": {"Vzz_1e21_V_per_m2": -14.1, "asymmetry": 0.26, "Vzz_axis": "along b", "isotope": "197Au", "quadrupole_coupling_size_MHz": 187, "highest_NQR_line_MHz": 94.4}, "F1": {"Vzz_1e21_V_per_m2": 7.25, "asymmetry": 0.4}, "F2": {"Vzz_1e21_V_per_m2": 19.7, "asymmetry": 0.26}, "F3": {"Vzz_1e21_V_per_m2": 8.22, "asymmetry": 0.94}}}, "structure": {"cell": {"a": 8.261, "b": 8.308, "c": 8.991}, "sites": [["Ag", "2a", 0, 0, 0], ["Ag", "2b", 0, 0.5, 0.5], ["Ag", "2c", 0.5, 0.5, 0], ["Ag", "8k", 0.25, 0.25, 0.25], ["Au", "2d", 0.5, 0, 0.5], ["F", "8l", 0, 0.2374, 0.3406], ["F", "8m", 0.3288, 0, 0.3491], ["F", "8n", 0.1845, 0.1709, 0]], "relaxed_in": "r²SCAN", "starting_structure": "a calculated one from the Alexandria database"}, "ground_state": {"method": "r²SCAN", "program": "dft", "energy_above_hull_meV_per_atom": 60, "magnetic_order": "ferrimagnetic"}, "notes_on_the_results": {"notes": ["By Löwdin's projections in the DFT code, Au's d orbitals hold 8.92 electrons, and dxy + dx²−y² − (dxz + dyz)/2 − dz² is −0.81, with z along the axis of Vzz. These counts move charge from anions to cations, so they compare only between sites with like neighbours, and to about 0.03 electron. A positive imbalance makes Vzz more positive, but uneven p orbitals, which aren't counted, often outweigh it.", "The gradient at Au is less sure than the known error says. Those of linear gold(I) were 11 to 38% too small, and those of square-planar gold(III) up to 1.9 mm/s off, most of all where the measured one is near zero.", "At Ag1, Ag2, Ag3, Ag4, F1, F2 and F3, a coarser mesh of k-points may change the gradient by up to a quarter, or by 0.04 × 10²¹ V/m² where it is small.", "Where the asymmetry is near 1, Vzz's sign and axis say little.", "The remaining notes are on the crystal's structure and ground state.", "The crystal's relaxation moved far from the starting structure.", "The crystal's relaxation began in space group Im-3 with 20 atoms in the primitive cell, and didn't keep that symmetry."]}, "run_times": {"this_property": ["r²SCAN single point with electric field gradients (20 atoms, 9×9×9 k-mesh, spin-polarised): 2.1 min on 16 vCPUs (Intel Xeon).", "r²SCAN single point with electric field gradients on a coarser k-mesh as a check (20 atoms, 288 k-points, spin-polarised): 68 s on 16 vCPUs (Intel Xeon).", "r²SCAN single point (20 atoms, 7×7×7 k-mesh, spin-polarised): 85 s on 16 vCPUs (Intel Xeon).", "Together these used 74 vCPU-minutes."]}}